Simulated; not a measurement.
{"formula": "Ca3Y2Pt4", "space_group": "P2_1/c", "property": "Bader charges", "method": {"name": "r²SCAN, with Bader's analysis of the density", "program": "our DFT code", "known_error": "In our tests on over 100 crystals, our DFT code's and VASP's mean charges of an element differed by 0.01 e in the median, and by about 0.3 e at most, in perchlorates, where our DFT code's match a calculation with all the electrons."}, "notes": ["Sites are numbered by element in the order of the structure's list, and are given only where an element's atoms differ by 0.05 e or more.", "A Bader charge is not an oxidation state: in a salt it's usually smaller, and in an alloy it also counts how the atoms share the space.", "Our own script averages the atoms' charges, and gives any maximum of the density on a bond between two like atoms of a non-metal or metalloid to those atoms.", "Electrons between the atoms, as in an electride, count as an atom's unless the density has a maximum there.", "The values leave out spin–orbit coupling."], "values": {"mean_charges_e": {"Ca": 1.33, "Y": 1.74, "Pt": -1.87}, "charges_of_unlike_sites_e": {"Pt1": -1.77, "Pt2": -1.96}, "mean_basin_volumes_Å3": {"Ca": 13.3, "Y": 16.5, "Pt": 33.6}}, "structure": {"cell": {"a": 7.78, "b": 7.79, "c": 7.214, "beta": 108.42}, "sites": [["Ca", "2a", 0, 0, 0], ["Ca", "4e", 0.2488, 0.1791, 0.7546], ["Y", "4e", 0.3169, 0.6858, 0.9358], ["Pt", "4e", 0.0406, 0.6357, 0.1277], ["Pt", "4e", 0.4304, 0.0262, 0.1589]], "relaxed_in": "r²SCAN", "starting_structure": "a calculated one from the Alexandria database"}, "ground_state": {"method": "r²SCAN", "program": "our DFT code", "energy_above_hull_meV_per_atom": 48, "magnetic_order": "none"}, "run_times": {"this_property": ["Our DFT code, r²SCAN single point with Bader charges (18 atoms, 240 k-points): 29 s on 16 vCPUs (Intel Xeon)."]}}